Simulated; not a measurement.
{"formula": "BaTiO3", "space_group": "R3m", "property": "a dopant's or impurity's charge states, levels and formation energy", "of": {"defect": "Ag on Ti's site"}, "series": ["Guests on Ti's site in BaTiO3 (R3m)", "Ag on Ti's site in different crystals"], "results": {"r²SCAN": {"method": {"name": "r²SCAN supercell at one k-point, searched from several starting structures in PBEsol, with more supplied afterwards, corrected for its size, and set against HSE06's band edges, with the energies of the states that are stable or nearly so from a larger supercell of 130 atoms", "program": "VASP 6.6.1 for the supercells and the alignment of the band edges, and our DFT code for the host's permittivities, gap in HSE06 and competing phases, with our own scripts for the search, the relaxations and the size correction", "known_error": "As it's run here, against 33 measured levels of 4d and 5d metals on a site (21 in Si or Ge), this method was 0.18 eV off on average, or 14% of the gap (35% at worst), and mostly too high, where guessing mid-gap is 26% off. Any that it didn't find in the gap (5) count as at its edge. That passed our mark. The tests of the method as it's run here weren't blind: the calculation, and our rules for which values count, were refined after results on those cases had been seen, though nothing was fitted to them. Formation energies were checked only for 8 interstitial 3d metals in Si, and were 0.43 eV (16%) from measured ones on average, and mostly too low.", "formation_energies": "They are VASP's, all raised by 0.12 eV, which is our DFT code's difference from it on single points at a charge of −2, each with its own elements. That is because VASP's PAW files here are lighter. At a charge of +2 the shifted energy still lies about 0.22 eV above our DFT code's."}, "values": {"host_band_gap_in_HSE06_eV": 3.96, "stable_charges": [1, 0, -1, -2, -3], "further_charges_may_be_stable": true, "transition_levels": [{"charges": "+1/0", "above_valence_band_eV": 1.01, "below_conduction_band_eV": 2.95}, {"charges": "0/-1", "above_valence_band_eV": 1.07, "below_conduction_band_eV": 2.89}, {"charges": "-1/-2", "above_valence_band_eV": 1.67, "below_conduction_band_eV": 2.29}, {"charges": "-2/-3", "above_valence_band_eV": 2.17, "below_conduction_band_eV": 1.79}], "formation_energy_with_fermi_level_at_valence_band_top_eV": {"+1": 1.64, "0": 2.65, "-1": 3.72, "-2": 5.39, "-3": 7.56}, "formation_energy_with_fermi_level_in_mid_gap_eV": 1.43, "growth_for_these_energies": {"favours_the_defect": "most", "chemical_potentials_from_elements_at_0_K_eV": {"Ag": 0.0, "Ti": -8.9}, "in_equilibrium_with": ["elemental Ag", "O₂ gas at 1000 K and 1 bar", "solid Ba₂TiO₄ from the Materials Project"]}, "unpaired_electrons": {"+1": 0, "0": 1, "-1": 2, "-2": 1, "-3": 0}}, "bader_charges": {"method": "Bader's partition of r²SCAN's density in our DFT code, on VASP's structures and spins, in units of e. They are usually much smaller than formal charges.", "by_the_cell's_charge": {"+2": {"guest": 1.22, "atom_that_it_replaces": 2.3, "nearest_neighbours": [{"element": "O", "count": 5, "mean_charge": -1.13, "in_the_perfect_crystal": -1.29}]}, "+1": {"guest": 1.49, "atom_that_it_replaces": 2.3, "nearest_neighbours": [{"element": "O", "count": 6, "mean_charge": -1.13, "in_the_perfect_crystal": -1.29}]}, "0": {"guest": 1.37, "atom_that_it_replaces": 2.3, "nearest_neighbours": [{"element": "O", "count": 6, "mean_charge": -1.16, "in_the_perfect_crystal": -1.29}]}, "−1": {"guest": 1.24, "atom_that_it_replaces": 2.3, "nearest_neighbours": [{"element": "O", "count": 6, "mean_charge": -1.2, "in_the_perfect_crystal": -1.29}]}, "−2": {"guest": 1.03, "atom_that_it_replaces": 2.3, "nearest_neighbours": [{"element": "O", "count": 6, "mean_charge": -1.23, "in_the_perfect_crystal": -1.29}]}, "−3": {"guest": 0.7, "atom_that_it_replaces": 2.3, "nearest_neighbours": [{"element": "O", "count": 6, "mean_charge": -1.24, "in_the_perfect_crystal": -1.29}]}}}, "second_code": {"method": "Our DFT code repeated the stable states in r²SCAN as single points on VASP's structures and spins, with its own PAW files and its own energies of the elements. It then searched each for a lower electronic state, with the spin free and the atoms held. The structures, the band edges, any change in a larger supercell and any hydrogen-like estimate are taken from the first calculation, so those aren't checked.", "levels_above_valence_band": {"(+1/0)": {"VASP_eV": 1.01, "dft_eV": 1.04, "difference_as_percent_of_the_gap": 0.8}, "(0/−1)": {"VASP_eV": 1.07, "dft_eV": 1.1, "difference_as_percent_of_the_gap": 0.7}, "(−1/−2)": {"VASP_eV": 1.67, "dft_eV": 1.64, "difference_as_percent_of_the_gap": -0.6}, "(−2/−3)": {"VASP_eV": 2.17, "dft_eV": 2.11, "difference_as_percent_of_the_gap": -1.6}}, "formation_energy_from_the_elements_in_mid_gap": {"VASP_eV": 10.21, "dft_eV": 10.33, "difference_as_percent": 1.1}, "search_by_charge": {"+2": "It found no state more than 0.05 eV lower.", "+1": "It found no state more than 0.05 eV lower.", "0": "It found no state more than 0.05 eV lower.", "−1": "It found no state more than 0.05 eV lower.", "−2": "It found no state more than 0.05 eV lower.", "−3": "It found no state more than 0.05 eV lower."}}, "g0w0": {"method": "Our DFT code ran G₀W₀ from r²SCAN, without spin–orbit coupling, on the host's own cell, with a k-mesh of 4×4×4, and on the defect's closed shells, with the supercell's 60 sites and one k-point. A closed shell's quasiparticle gives the level with the atoms held, and our own code corrects that for the cell's size, taking its charge as a point. VASP's energy of the relaxation that follows is added where an electron leaves, and subtracted where one arrives. A level that takes several electrons at once is the mean of its steps. These levels weren't converged in the cell's size or checked against measurements, and a d or f level can depend strongly on the functional from which G₀W₀ starts.", "host's_gap_eV": 4.08, "levels": {"(+1/0)": {"r²SCAN's_level_as_percent_of_HSE06's_gap": 25, "G₀W₀'s_level_above_its_valence_band_eV": 0.84, "as_percent_of_its_gap": 21, "steps": [{"from_charge": 1, "to_charge": 0, "G₀W₀'s_level_with_the_atoms_held_eV": 1.62, "r²SCAN's_relaxation_energy_eV": 0.71, "change_in_a_larger_supercell_eV": -0.07}]}, "(−2/−3)": {"r²SCAN's_level_as_percent_of_HSE06's_gap": 55, "G₀W₀'s_level_above_its_valence_band_eV": 2.09, "as_percent_of_its_gap": 51, "steps": [{"from_charge": -3, "to_charge": -2, "G₀W₀'s_level_with_the_atoms_held_eV": 1.3, "r²SCAN's_relaxation_energy_eV": 0.67, "change_in_a_larger_supercell_eV": 0.12}]}}}}, "HSE06": {"method": {"name": "HSE06 supercell at one k-point, with the atoms relaxed from where r²SCAN left them after a search in PBEsol, and also from where the other hybrid did, and from the structures that were supplied afterwards, and corrected for its size, with r²SCAN's changes of energy in a larger supercell of 130 atoms", "program": "Our DFT code, after the semilocal runs in VASP 6.6.1, with our own scripts for the search, the relaxations and the size correction", "known_error": "As it's run here, against 33 measured levels of 4d and 5d metals on a site (21 in Si or Ge), this method was 0.12 eV off on average, or 10% of the gap (32% at worst), and mostly too high, where guessing mid-gap is 26% off. Any that it didn't find in the gap (6) count as at its edge. That passed our mark. The tests of the method as it's run here weren't blind: the calculation, and our rules for which values count, were refined after results on those cases had been seen, though nothing was fitted to them."}, "values": {"host_band_gap_eV": 4.16, "stable_charges": [1, 0, -1, -2, -3], "further_charges_may_be_stable": true, "transition_levels": [{"charges": "+1/0", "above_valence_band_eV": 1.1, "below_conduction_band_eV": 3.06}, {"charges": "0/-1", "above_valence_band_eV": 1.11, "below_conduction_band_eV": 3.05}, {"charges": "-1/-2", "above_valence_band_eV": 1.25, "below_conduction_band_eV": 2.91}, {"charges": "-2/-3", "above_valence_band_eV": 1.97, "below_conduction_band_eV": 2.18}], "capture_of_a_carrier": {"charge_before": -2, "captures": "electron", "zero_phonon_line_eV": 2.18, "relaxation_energy_eV": 1.0, "mean_phonon_energy_meV": 78, "huang_rhys_factor": 12.8, "classical_barrier_to_nonradiative_capture_eV": 0.35, "emission_peak_if_radiative_eV": 1.18, "emission_width_at_300_K_eV": 0.69}}}, "DD-RSH-CAM": {"method": {"name": "DD-RSH-CAM supercell at one k-point, with the atoms relaxed from where r²SCAN left them after a search in PBEsol, and also from where the other hybrid did, and from the structures that were supplied afterwards, and corrected for its size, with r²SCAN's changes of energy in a larger supercell of 130 atoms", "program": "Our DFT code, after the semilocal runs in VASP 6.6.1, with our own scripts for the search, the relaxations and the size correction", "known_error": "As it's run here, against 31 measured levels of 4d and 5d metals on a site (21 in Si or Ge), this method was 0.17 eV off on average, or 13% of the gap (32% at worst), and mostly too high, where guessing mid-gap is 25% off. Any that it didn't find in the gap (6) count as at its edge. That passed our mark. It gave no value for 2 more. The tests of the method as it's run here weren't blind: the calculation, and our rules for which values count, were refined after results on those cases had been seen, though nothing was fitted to them."}, "values": {"host_band_gap_eV": 5.19, "stable_charges": [1, 0, -2, -3], "further_charges_may_be_stable": true, "transition_levels": [{"charges": "+1/0", "above_valence_band_eV": 1.29, "below_conduction_band_eV": 3.9}, {"charges": "0/-2", "above_valence_band_eV": 1.77, "below_conduction_band_eV": 3.42}, {"charges": "-2/-3", "above_valence_band_eV": 2.3, "below_conduction_band_eV": 2.9}], "capture_of_a_carrier": {"charge_before": -2, "captures": "electron", "zero_phonon_line_eV": 2.9, "relaxation_energy_eV": 1.14, "mean_phonon_energy_meV": 80, "huang_rhys_factor": 14.2, "classical_barrier_to_nonradiative_capture_eV": 0.68, "emission_peak_if_radiative_eV": 1.76, "emission_width_at_300_K_eV": 0.74}}}}, "formation_energy_from_the_elements_in_mid_gap": {"about": "The guest comes from its element at 0 K, and any atom that it replaces returns to its own, so no compound limits their chemical potentials. The Fermi level is in the middle of HSE06's gap, and each method has its own lowest charge there. The elements have r²SCAN's structures and magnetic orders in each method, but for weak moments and moves worth under 0.05 eV, and any change that r²SCAN found in a larger supercell is added in each, unless the notes on HSE06 say otherwise. Unless it's noted otherwise, the r²SCAN and rev-vdW-DF2 values are VASP's, shifted by our DFT code's difference from it on single points in r²SCAN. The HSE06 value comes from the same code and supercells as its levels, with no dispersion forces. The rev-vdW-DF2 value comes from single points in VASP on r²SCAN's structures and spins, at each charge within 0.5 eV of the lowest in r²SCAN. HSE06's and rev-vdW-DF2's formation energies haven't been checked against measurements. The charge in mid-gap is −2 in r²SCAN, −3 in HSE06, −2 in rev-vdW-DF2. HSE06's value rests on elemental Ti, and a hybrid is poorly suited to a metal with partly filled d bands.", "r²SCAN": {"program": "VASP, shifted towards our DFT code", "charge": -2, "energy_eV": 10.33}, "HSE06": {"program": "our DFT code", "charge": -3, "energy_eV": 10.22, "by_charge_with_fermi_level_at_valence_band_top_eV": {"+1": 11.03, "0": 12.13, "−1": 13.24, "−2": 14.49, "−3": 16.46}}, "rev-vdW-DF2": {"program": "VASP, shifted towards our DFT code", "charge": -2, "energy_eV": 9.99}, "agreement": {"on_the_sign": "they agree", "spread_eV": 0.34, "spread_as_percent_of_the_mean_size": 3}}, "explaining_quantities": {"about": "These are for the first supercell, and the charges that came out stable, except those whose energy is only an estimate. Each functional relaxes from the last one's structure, and stops once it's predicted to gain under 8 meV more (16 in r²SCAN, after its first step), so distances may be a few hundredths of an Å off its own minimum, or still the last one's. One k-point can split bonds that should be equal, by as much as 6% for a soft centre in a narrow gap, and so a splitting of that size doesn't show a real distortion. A guest's move off its site may be false too. Orbitals are Kohn–Sham ones at the supercell's one k-point, which misses the band edges, and count from that functional's own valence-band top with no correction for the cell's charge, so they aren't transition levels. The nearest atoms needn't all be bonded.", "host_band_edges_on_r²SCAN's_structure_with_the_mean_potentials_aligned": {"r²SCAN": {"valence_band_top_eV": 0.0, "conduction_band_bottom_eV": 2.83}, "HSE06": {"valence_band_top_eV": -0.73, "conduction_band_bottom_eV": 3.23}}, "host_static_permittivity_in_r²SCAN_principal_values": [23.8, 46.5, 46.5], "r²SCAN": {"moments_and_shares": "within VASP's atomic spheres", "nearest_atoms_of_the_replaced_atom_Å": {"O": [1.89, 1.89, 1.9, 2.13, 2.14, 2.14]}, "by_charge": {"+2": {"is_settled": false, "nearest_atoms_Å": {"O": [2.02, 2.03, 2.04, 2.06, 2.35, 2.8]}, "guest_off_its_site_Å": 0.18, "largest_move_of_a_host_atom_Å": 1.11, "the_cell's_moment_μB": 1, "moment_on_the_guest_μB": 0.04, "highest_filled_orbital": {"eV": -0.06, "percent_on_the_guest": 0}, "lowest_empty_orbital": {"eV": 0.56, "percent_on_the_guest": 6}}, "+1": {"no_atom_moved_in_this_functional": true, "nearest_atoms_Å": {"O": [2.04, 2.04, 2.05, 2.05, 2.05, 2.06]}, "guest_off_its_site_Å": 0.14, "largest_move_of_a_host_atom_Å": 0.21, "the_cell's_moment_μB": 0, "highest_filled_orbital": {"eV": -0.06, "percent_on_the_guest": 0}, "lowest_empty_orbital": {"eV": 0.71, "percent_on_the_guest": 31}}, "0": {"no_atom_moved_in_this_functional": true, "nearest_atoms_Å": {"O": [2.03, 2.05, 2.07, 2.08, 2.19, 2.19]}, "guest_off_its_site_Å": 0.14, "largest_move_of_a_host_atom_Å": 0.22, "the_cell's_moment_μB": 1, "moment_on_the_guest_μB": 0.32, "highest_filled_orbital": {"eV": 0.01, "percent_on_the_guest": 25}, "lowest_empty_orbital": {"eV": 0.71, "percent_on_the_guest": 34}}, "-1": {"no_atom_moved_in_this_functional": true, "nearest_atoms_Å": {"O": [2.15, 2.15, 2.16, 2.16, 2.16, 2.16]}, "guest_off_its_site_Å": 0.12, "largest_move_of_a_host_atom_Å": 0.2, "the_cell's_moment_μB": 2, "moment_on_the_guest_μB": 0.73, "highest_filled_orbital": {"eV": 0.04, "percent_on_the_guest": 26}, "lowest_empty_orbital": {"eV": 0.95, "percent_on_the_guest": 40}}, "-2": {"nearest_atoms_Å": {"O": [2.15, 2.17, 2.18, 2.19, 2.28, 2.3]}, "guest_off_its_site_Å": 0.1, "largest_move_of_a_host_atom_Å": 0.33, "the_cell's_moment_μB": 1, "moment_on_the_guest_μB": 0.46, "highest_filled_orbital": {"eV": 0.69, "percent_on_the_guest": 45}, "lowest_empty_orbital": {"eV": 1.23, "percent_on_the_guest": 48}}, "-3": {"nearest_atoms_Å": {"O": [2.24, 2.24, 2.24, 2.3, 2.31, 2.32]}, "guest_off_its_site_Å": 0.04, "largest_move_of_a_host_atom_Å": 0.33, "the_cell's_moment_μB": 0, "highest_filled_orbital": {"eV": 1.21, "percent_on_the_guest": 57}, "lowest_empty_orbital": {"eV": 3.03, "percent_on_the_guest": 1}}}}, "HSE06": {"moments_and_shares": "Hirshfeld's and Voronoi's, in our DFT code", "nearest_atoms_of_the_replaced_atom_Å": {"O": [1.85, 1.85, 1.86, 2.18, 2.19, 2.19]}, "by_charge": {"+2": {"is_settled": false, "nearest_atoms_Å": {"O": [1.99, 2.0, 2.04, 2.04, 2.43, 2.86]}, "guest_off_its_site_Å": 0.23, "largest_move_of_a_host_atom_Å": 1.15, "the_cell's_moment_μB": 1, "moment_on_the_guest_μB": 0.02, "highest_filled_orbital": {"eV": -0.09, "percent_on_the_guest": 0}, "lowest_empty_orbital": {"eV": 2.15, "percent_on_the_guest": 3}}, "+1": {"nearest_atoms_Å": {"O": [1.99, 2.0, 2.04, 2.05, 2.41, 2.76]}, "guest_off_its_site_Å": 0.17, "largest_move_of_a_host_atom_Å": 1.19, "the_cell's_moment_μB": 0, "highest_filled_orbital": {"eV": -0.13, "percent_on_the_guest": 1}, "lowest_empty_orbital": {"eV": 2.46, "percent_on_the_guest": 37}}, "0": {"nearest_atoms_Å": {"O": [2.13, 2.14, 2.17, 2.17, 2.38, 2.72]}, "guest_off_its_site_Å": 0.11, "largest_move_of_a_host_atom_Å": 1.14, "the_cell's_moment_μB": 1, "moment_on_the_guest_μB": 0.48, "highest_filled_orbital": {"eV": 0.28, "percent_on_the_guest": 27}, "lowest_empty_orbital": {"eV": 2.5, "percent_on_the_guest": 47}}, "-1": {"nearest_atoms_Å": {"O": [2.12, 2.13, 2.14, 2.18, 2.18, 2.18]}, "guest_off_its_site_Å": 0.15, "largest_move_of_a_host_atom_Å": 0.21, "the_cell's_moment_μB": 2, "moment_on_the_guest_μB": 0.8, "highest_filled_orbital": {"eV": -0.09, "percent_on_the_guest": 17}, "lowest_empty_orbital": {"eV": 2.01, "percent_on_the_guest": 39}}, "-2": {"nearest_atoms_Å": {"O": [2.14, 2.16, 2.18, 2.2, 2.31, 2.33]}, "guest_off_its_site_Å": 0.13, "largest_move_of_a_host_atom_Å": 0.37, "the_cell's_moment_μB": 1, "moment_on_the_guest_μB": 0.52, "highest_filled_orbital": {"eV": 0.39, "percent_on_the_guest": 34}, "lowest_empty_orbital": {"eV": 2.4, "percent_on_the_guest": 50}}, "-3": {"nearest_atoms_Å": {"O": [2.27, 2.27, 2.27, 2.32, 2.33, 2.35]}, "guest_off_its_site_Å": 0.08, "largest_move_of_a_host_atom_Å": 0.38, "the_cell's_moment_μB": 0, "highest_filled_orbital": {"eV": 0.97, "percent_on_the_guest": 52}, "lowest_empty_orbital": {"eV": 4.4, "percent_on_the_guest": 0}}}}, "DD-RSH-CAM": {"moments_and_shares": "Hirshfeld's and Voronoi's, in our DFT code", "nearest_atoms_of_the_replaced_atom_Å": {"O": [1.84, 1.84, 1.85, 2.19, 2.2, 2.2]}, "by_charge": {"+2": {"is_settled": false, "nearest_atoms_Å": {"O": [1.97, 1.99, 2.05, 2.06, 2.43, 2.87]}, "guest_off_its_site_Å": 0.24, "largest_move_of_a_host_atom_Å": 1.16, "the_cell's_moment_μB": 1, "moment_on_the_guest_μB": 0.02, "highest_filled_orbital": {"eV": -0.1, "percent_on_the_guest": 0}, "lowest_empty_orbital": {"eV": 3.29, "percent_on_the_guest": 37}}, "+1": {"nearest_atoms_Å": {"O": [1.97, 1.98, 2.06, 2.06, 2.43, 2.78]}, "guest_off_its_site_Å": 0.17, "largest_move_of_a_host_atom_Å": 1.2, "the_cell's_moment_μB": 0, "highest_filled_orbital": {"eV": -0.14, "percent_on_the_guest": 0}, "lowest_empty_orbital": {"eV": 3.34, "percent_on_the_guest": 37}}, "0": {"nearest_atoms_Å": {"O": [2.14, 2.15, 2.18, 2.18, 2.38, 2.75]}, "guest_off_its_site_Å": 0.11, "largest_move_of_a_host_atom_Å": 1.14, "the_cell's_moment_μB": 1, "moment_on_the_guest_μB": 0.52, "highest_filled_orbital": {"eV": -0.04, "percent_on_the_guest": 16}, "lowest_empty_orbital": {"eV": 3.46, "percent_on_the_guest": 51}}, "-2": {"nearest_atoms_Å": {"O": [2.15, 2.17, 2.19, 2.21, 2.33, 2.35]}, "guest_off_its_site_Å": 0.12, "largest_move_of_a_host_atom_Å": 0.41, "the_cell's_moment_μB": 1, "moment_on_the_guest_μB": 0.56, "highest_filled_orbital": {"eV": 0.14, "percent_on_the_guest": 26}, "lowest_empty_orbital": {"eV": 3.4, "percent_on_the_guest": 53}}, "-3": {"nearest_atoms_Å": {"O": [2.28, 2.28, 2.29, 2.33, 2.33, 2.35]}, "guest_off_its_site_Å": 0.1, "largest_move_of_a_host_atom_Å": 0.39, "the_cell's_moment_μB": 0, "highest_filled_orbital": {"eV": 0.71, "percent_on_the_guest": 48}, "lowest_empty_orbital": {"eV": 5.44, "percent_on_the_guest": 0}}}}}, "structure": {"host": {"relaxed_in": "r²SCAN", "relaxed_by": "our DFT code", "cell": {"a": 5.68, "c": 6.994}, "sites": [["Ba", "3a", 0, 0, 0], ["Ti", "3a", 0, 0, 0.4865], ["O", "9b", 0.1634, 0.8366, 0.3496]], "starting_structure": "a measured one from the Crystallography Open Database"}, "defect_in_r²SCAN": {"supercell_vectors_Å": [[-5.68, 6.558, -4.663], [2.84, 8.198, 4.663], [5.68, 6.558, -4.663]], "the_16_nearest_atoms_from_the_guest_by_charge_Å": {"+2, not settled": [["O", 0.02, 1.64, -1.17], ["O", 1.48, -0.81, -1.14], ["O", -1.49, 0.79, 1.14], ["O", 0.01, -1.68, 1.19], ["O", -1.49, -1.07, -1.47], ["O", 1.24, 1.44, 2.07], ["Ba", 2.81, -1.67, 1.09], ["Ba", -2.85, -1.66, 1.06], ["Ba", -2.83, 1.61, -1.22], ["Ba", -0.02, -3.27, -1.22], ["Ba", 2.81, 1.63, -1.28], ["Ba", -0.11, 3.35, 1.08], ["Ba", -0.04, -0.03, -3.52], ["Ba", -0.12, -0.1, 3.52], ["Ti", -2.88, 1.63, 2.2], ["Ti", 0.01, -3.36, 2.17]], "+1": [["O", -1.44, 0.86, 1.17], ["O", -0.01, -1.67, 1.19], ["O", -1.43, -0.81, -1.22], ["O", 1.44, 0.83, 1.2], ["O", 1.44, -0.86, -1.19], ["O", 0.0, 1.68, -1.2], ["Ba", 2.81, -1.61, 1.14], ["Ba", -2.82, -1.63, 1.12], ["Ba", 2.81, 1.61, -1.18], ["Ba", -0.01, 3.25, 1.13], ["Ba", -0.01, 0.0, 3.44], ["Ba", -2.82, 1.61, -1.16], ["Ba", -0.01, -3.25, -1.18], ["Ba", -0.01, 0.0, -3.49], ["Ti", 0.05, 3.29, -2.42], ["Ti", 2.94, 1.7, 2.29]], "0": [["O", -1.42, -0.82, -1.2], ["O", 1.44, 0.83, 1.2], ["O", 1.44, -0.87, -1.2], ["O", -1.47, 0.87, 1.2], ["O", 0.0, -1.77, 1.28], ["O", -0.01, 1.79, -1.26], ["Ba", 2.81, -1.64, 1.12], ["Ba", -0.01, 3.26, 1.1], ["Ba", -0.01, -0.02, 3.44], ["Ba", 2.81, 1.61, -1.2], ["Ba", -2.83, -1.64, 1.11], ["Ba", -2.83, 1.61, -1.2], ["Ba", -0.02, -3.25, -1.2], ["Ba", -0.02, -0.01, -3.51], ["Ti", 2.9, 1.68, 2.26], ["Ti", -2.92, 1.66, 2.26]], "-1": [["O", -1.52, -0.88, -1.24], ["O", 1.52, -0.89, -1.24], ["O", -0.01, 1.76, -1.24], ["O", 1.5, 0.88, 1.28], ["O", -1.5, 0.88, 1.27], ["O", 0.0, -1.74, 1.28], ["Ba", 2.82, -1.63, 1.14], ["Ba", -2.83, -1.64, 1.12], ["Ba", -0.01, 0.0, 3.46], ["Ba", 0.0, -3.25, -1.19], ["Ba", 2.81, 1.62, -1.19], ["Ba", -0.02, 3.28, 1.12], ["Ba", -2.82, 1.63, -1.18], ["Ba", -0.01, 0.0, -3.5], ["Ti", 2.88, 1.68, 2.25], ["Ti", -2.9, 1.66, 2.26]], "-2": [["O", -1.52, -0.89, -1.23], ["O", 1.5, 0.89, 1.29], ["O", 1.55, -0.9, -1.24], ["O", -1.52, 0.88, 1.31], ["O", -0.01, 1.89, -1.28], ["O", 0.0, -1.84, 1.38], ["Ba", -2.8, -1.62, 1.13], ["Ba", 2.81, -1.61, 1.15], ["Ba", -2.8, 1.63, -1.16], ["Ba", 0.0, -3.24, -1.17], ["Ba", 2.81, 1.62, -1.17], ["Ba", -0.01, 3.28, 1.13], ["Ba", 0.0, 0.0, 3.47], ["Ba", 0.0, 0.01, -3.48], ["Ti", 2.87, 1.68, 2.27], ["Ti", -2.88, 1.66, 2.27]], "-3": [["O", 1.62, -0.96, -1.2], ["O", -0.01, 1.88, -1.22], ["O", -1.63, -0.97, -1.2], ["O", 1.54, 0.92, 1.44], ["O", -1.55, 0.88, 1.46], ["O", 0.0, -1.83, 1.43], ["Ba", 2.79, 1.6, -1.11], ["Ba", -0.01, 0.01, -3.4], ["Ba", 0.0, -3.22, -1.1], ["Ba", -2.79, 1.61, -1.11], ["Ba", 2.79, -1.6, 1.19], ["Ba", -2.79, -1.62, 1.18], ["Ba", -0.02, 3.23, 1.18], ["Ba", 0.01, -0.01, 3.49], ["Ti", 0.0, 3.27, -2.36], ["Ti", 2.81, -1.63, -2.39]]}}}, "notes": {"on all the methods": ["Charges from +2 to −3 were calculated, in a supercell of 60 atoms whose images lie 9.8 Å apart. There, at one mean-value k-point, away from Γ, VASP relaxed 72 defect structures with PBEsol, and then, with r²SCAN, the best at each charge that the defect held. A relaxation stops, often at its first step in the second functional, once it is predicted to gain under 4 meV more in the first or 8 meV in the second (16 after its first step), and that gain is counted. One that runs out of steps may have up to 50 meV left. The size correction (after Kumagai and Oba) uses a static permittivity of 24 to 47 by axis. Of the structures in PBEsol, 28 began from random distortions, at charges of +1, 0, −1, −2 and −3. Where PBEsol left other forms near the best there, the lowest few were relaxed in r²SCAN too. Last, at +1 and 0, 19 in PBEsol began with two of the host's O atoms joined. That stage found no clearly lower state that is counted. After all that, three more structures were supplied, since other runs of ours suggested a lower state or a further stable charge. At +2 and +1 there were two that we had relaxed from the same defect's structure in a like crystal. At 0 there was one that we had relaxed from the structure that was supplied at the next charge. Each was relaxed in r²SCAN in the first supercell and, if it was sound there, in the larger one, which decides. At +2 it gave the only state that the defect holds by itself in r²SCAN. At +1 and 0 it gave no clearly lower state that is counted in r²SCAN. This study's search in PBEsol hadn't reached +2.", "Only the nearest neighbours are listed, so longer bonds may be left out.", "Every value leaves out spin–orbit coupling, which in r²SCAN hardly changes the host's gap.", "The host was relaxed with its symmetry kept. On a coarser k-mesh that both codes took, VASP's gap with the supercell's PAW files differs from our DFT code's in HSE06 by −0.079 eV (−2.0%), and in DD-RSH-CAM by −0.089 eV (−1.8%). The conduction-band bottom is set by our DFT code's gap, so depths below it from VASP's cells would change by as much against VASP's own.", "DD-RSH-CAM's share of exact exchange comes from the electronic permittivity in r²SCAN, and wasn't made self-consistent. Fitted to the screening in the random-phase approximation on r²SCAN's bands, its inverse range is 1.46 Å⁻¹.", "The search can still miss a lower structure. In 91 settled defects of a random sample, twelve further random starting structures at each charge that they held lowered the least energy at some Fermi level by over 0.1 eV in 11, in r²SCAN's first supercell. The median of those falls was 0.4 eV (17% of the gap), and the largest 1.9 eV. Counting unstable charges too, 27 of 424 states fell by over 0.1 eV. This record's values include no such further random structures.", "To scale any error here, 0.1 eV is 2.5% of this crystal's gap in HSE06. The tests and other runs of ours that the methods' notes cite mostly used earlier builds of the programs."], "on r²SCAN": ["Aligned by the mean electrostatic potential, HSE06's valence-band top lies 0.73 eV below r²SCAN's, and its conduction-band bottom 0.41 eV above r²SCAN's, whose gap is 2.83 eV with the supercell's settings. Unless it is said below, a deep level stays put while those edges move, so its depth changes by that edge's shift.", "With r²SCAN, VASP also relaxed the states that are stable or nearly so in a larger supercell, of 130 atoms whose images lie 12.7 Å apart, and corrected them likewise. That changed their energies by +0.12 eV at +2, +0.10 eV at +1, +0.03 eV at 0, +0.03 eV at −1, +0.12 eV at −2 and +0.23 eV at −3. The results include those changes, while the structures and the relaxation that follows a capture are the first cell's. Any other charge takes the change of the nearest one that was repeated. Counting from the valence-band top, the first cell alone gave (+2/+1) at 0.05 eV; (+1/−1) at 1.07 eV; (−1/−2) at 1.58 eV; (−2/−3) at 2.06 eV. Not all of that is settled. A still larger cell might move (−2/−3) and the formation energy by up to as much again, either way.", "It isn't clear whether one of its orbitals shifts with a band edge from r²SCAN to HSE06, which leaves its level (+2/+1) unsettled.", "At a charge of −3, it has 6 O at 2.24 to 2.32 Å, where Ti had 6 O at 1.87 to 2.16 Å. At a charge of −2, with one unpaired electron and 44% of the atoms' spin on one Ag, it has 6 O at 2.15 to 2.30 Å, where Ti had 6 O at 1.87 to 2.16 Å. At a charge of −1, with two unpaired electrons and 36% of the atoms' spin on one Ag, it has 6 O at 2.16 Å, where Ti had 6 O at 1.87 to 2.16 Å. At a charge of 0, with one unpaired electron and 66% of the atoms' spin on one Ag and two O, it has 6 O at 2.03 to 2.19 Å, where Ti had 6 O at 1.87 to 2.16 Å. At a charge of +1, it has 6 O at 2.05 Å, where Ti had 6 O at 1.87 to 2.16 Å.", "The atoms then move, by 1.5 amu^½ Å in mass-weighted distance, and give 0.67 eV to phonons, so the emission peaks at 1.50 eV. Of that relaxation, 0.20 eV is the correction for the cell's size, mostly for the ions' polarisation beyond it. The motion and its forces are only those within the cell. The two states' parabolas cross 0.84 eV up, which is the classical barrier to capture without light. Any error in HSE06's gap passes into these energies. With the atoms held, the captured hole's level lies near its band as the supercell's own run has that, which needn't be at the edge from which these energies count. So it may be mixed with that band's states, which would weaken the forces, and the phonons' energy, the Huang–Rhys factor and any emission's width aren't settled. This isn't the light of a transition within Ag's own d or f shells, which wasn't calculated. The hole is taken from its band's edge, though by this method it first traps itself in this crystal, by 0.28 eV, which would lower the zero-phonon line by as much. In our tests of an earlier version of this method in GaN, emission peaks were 0.15 to 0.9 eV too low, or 4 to 26% of its gap.", "Where Ag has a partly filled d or f shell, its levels are less sure, since r²SCAN misplaces such a shell. The study stops at a charge of +2, though the defect may have more electrons to lose. So a level may be missing, and the formation energy too high where the Fermi level is low.", "At a charge of +2 the last hole lies on the host, is repelled by the defect, and is bound by less than the valence-band top moves from r²SCAN to HSE06, so that charge isn't counted. Whether a charge more positive than +1 is stable isn't known, since that turns on an energy that this method can't give.", "These numbers aren't settled, and are only for information. With the Fermi level at the valence-band top, the formation energy came out at 1.62 eV at a charge of +2. Counted from the valence-band top, the runs put the level (+2/+1) at 0.02 eV.", "O₂ is taken as no richer than at 1000 K and 1 bar, and all else is at 0 K. With the Fermi level less than 1.44 eV below the conduction-band bottom its energy is below zero, so it would form until it had pushed the Fermi level back.", "The charge 0 is stable by only 0.03 eV, which is within this method's error, so it may not be stable at all. In such a compound of Ti, HSE06's gap may be too wide as well as too narrow, and the levels' depths err with it. The edges' error also passes into the formation energies of charged states, and of those with a shallow or localised carrier.", "The chemical potentials rest on energies at 0 K in r²SCAN, by our DFT code, of the elements, the host and any competing phases, each relaxed within its symmetry and searched for lower magnetic states in small cells. Those phases were picked from lists of known and predicted crystals by earlier calculations and learned potentials' estimates, so one may have been missed. Unmeasured cells that seem to be only the host with a little of the guest weren't counted."], "on HSE06": ["Our DFT code then relaxed the perfect cell and nine of the defect's structures in HSE06, on the same lattice. The perfect cell's atoms moved by up to 0.04 Å, which gained 0.23 eV, and the defect's structures were given the same moves beforehand. The valence-band top and the gap of 4.16 eV are HSE06's by our DFT code for the crystal's own cell, whose atoms were relaxed likewise, but on a k-mesh and with its symmetry kept. That widened the gap by 0.20 eV.", "A charge of +2 isn't counted, since in r²SCAN the last carrier at +2 lies on the host, and is repelled by the defect.", "At each structure's end our DFT code searched for a lower electronic state, with the net spin free. The atoms were held in that search, so it can miss a state that is lower only once they have moved. For the states that count it found none more than 0.03 eV lower.", "At a charge of 0 the defect was also relaxed from the structure and spin that it has in DD-RSH-CAM, which gave no clearly lower state that it holds tightly. Last, this hybrid relaxed the defect straight from each supplied structure. At +2, +1 and 0 that gave the state that counts, whose gain on relaxing is from there.", "With r²SCAN, VASP also relaxed the states that are stable or nearly so in a larger supercell, of 130 atoms whose images lie 12.7 Å apart, and corrected them likewise. That changed their energies by +0.12 eV at +2, +0.10 eV at +1, +0.03 eV at 0, +0.03 eV at −1, +0.12 eV at −2 and +0.23 eV at −3. HSE06 wasn't run in that cell, and its energies at those charges are given the same changes. A still larger cell might move a level by up to as much again, either way. Any other charge takes the change of the nearest one that was repeated. But the hybrid's state takes +0.14 eV at +1 and −0.02 eV at 0 instead, which is r²SCAN's change for another of its structures or spins.", "As the Fermi level rises through the gap, the defect's charge seems to go from +2 to +1, then 0, then −1, then −2, then −3. (+2/+1) isn't settled, and came out 0.34 eV above the valence-band top and 3.82 eV below the conduction-band bottom. (+1/0) lies 1.10 eV above the valence-band top and 3.06 eV below the conduction-band bottom. (0/−1) lies 1.11 eV above the valence-band top and 3.05 eV below the conduction-band bottom. (−1/−2) lies 1.25 eV above the valence-band top and 2.91 eV below the conduction-band bottom. (−2/−3) lies 1.97 eV above the valence-band top and 2.18 eV below the conduction-band bottom.", "Not all of that study's levels are settled.", "At a charge of −3, it has 6 O at 2.27 to 2.35 Å, where Ti had 6 O at 1.83 to 2.22 Å. At a charge of −2, with one unpaired electron and 50% of the atoms' spin on one Ag, it has 6 O at 2.14 to 2.33 Å, where Ti had 6 O at 1.83 to 2.22 Å. At a charge of −1, with two unpaired electrons and 39% of the atoms' spin on one Ag, it has 6 O at 2.12 to 2.18 Å, where Ti had 6 O at 1.83 to 2.22 Å. At a charge of 0, with one unpaired electron and 46% of the atoms' spin on one Ag, it has 5 O at 2.13 to 2.38 Å, where Ti had 6 O at 1.83 to 2.22 Å (of which 1 O is now 2.72 Å away), and one O atom has moved 1.1 Å away from the defect's site, and two O have formed a bond of 1.47 Å. At a charge of +1, it has 5 O at 1.99 to 2.41 Å, where Ti had 6 O at 1.83 to 2.22 Å (of which 1 O is now 2.76 Å away), and one O atom has moved 1.2 Å away from the defect's site, and two O have formed a bond of 1.46 Å.", "The defect's own relaxation in HSE06 gained 0.20 eV at +2, 0.18 eV at +1, 0.20 eV at 0, 0.04 eV at −1, 0.11 eV at −2 and 0.19 eV at −3.", "At a charge of −2 the defect can capture an electron from the conduction-band bottom, which frees 2.18 eV. The atoms then move, by 1.7 amu^½ Å in mass-weighted distance, and give 1.00 eV to phonons, so the emission peaks at 1.18 eV. Of that relaxation, 0.34 eV is the correction for the cell's size, mostly for the ions' polarisation beyond it. The motion and its forces are only those within the cell. By the forces that set off that motion, the phonons' mean energy is 78 meV, and so the Huang–Rhys factor is 13. That makes the band 0.66 eV wide at half its height in the cold, and 0.69 eV at 300 K. The two states' parabolas cross 0.35 eV up, which is the classical barrier to capture without light. Any error in HSE06's gap passes into these energies. Stiff modes rule the phonons' mean energy, so the Huang–Rhys factor is a lower bound. This isn't the light of a transition within Ag's own d or f shells, which wasn't calculated. This hybrid's light, as it's calculated here, wasn't checked against measurement.", "Where Ag has a partly filled d or f shell, its levels are less sure, since its starting structures and spins come mostly from semilocal functionals, and a hybrid too can misplace such a shell. The study stops at a charge of +2, though the defect may have more electrons to lose. So a level may be missing where the Fermi level is low.", "The charges 0 and −1 are stable by 0.07 eV at most, which is within this method's error, so they may not all be stable. In such a compound of Ti, HSE06's gap may be too wide as well as too narrow, and the levels' depths err with it.", "The search can miss holes that are trapped on separate anions, and the hybrid was given a further start for them only where its notes say so, on one choice of atoms. So a state with several holes may lie lower than any here, by some tenths of an eV or more, which would move or add levels on the valence band's side."], "on DD-RSH-CAM": ["Our DFT code then relaxed the perfect cell and nine of the defect's structures in DD-RSH-CAM, on the same lattice. The perfect cell's atoms moved by up to 0.04 Å, which gained 0.33 eV, and the defect's structures were given the same moves beforehand. The valence-band top and the gap of 5.19 eV are DD-RSH-CAM's by our DFT code for the crystal's own cell, whose atoms were relaxed likewise, but on a k-mesh and with its symmetry kept. That widened the gap by 0.26 eV. DD-RSH-CAM's share of exact exchange falls from 100% at short range to 19% at long range, which is the inverse of the crystal's electronic permittivity, and is half way between at 0.3 Å. Where a band edge is made of d levels whose shell isn't full, DD-RSH-CAM's gap can be far too wide: by 1 to 3 eV in the monoxides from MnO to NiO (Liu et al., 2020, J. Phys.: Condens. Matter 32, 015502). In our tests it is 0.7 eV too wide in TiO₂, whose shell is empty, and in LiCoO₂, whose cobalt has no moment, it is 6.5 eV where HSE06 gives 4.2.", "A charge of +2 isn't counted, since in r²SCAN the last carrier at +2 lies on the host, and is repelled by the defect.", "At each structure's end our DFT code searched for a lower electronic state, with the net spin free. The atoms were held in that search, so it can miss a state that is lower only once they have moved. For the states that count it found none more than 0.03 eV lower.", "At a charge of 0 the defect was also relaxed from the structure and spin that it has in HSE06, which gave no clearly lower state that it holds tightly. Last, this hybrid relaxed the defect straight from each supplied structure. At +2, +1 and 0 that gave the state that counts, whose gain on relaxing is from there.", "With r²SCAN, VASP also relaxed the states that are stable or nearly so in a larger supercell, of 130 atoms whose images lie 12.7 Å apart, and corrected them likewise. That changed their energies by +0.12 eV at +2, +0.10 eV at +1, +0.03 eV at 0, +0.03 eV at −1, +0.12 eV at −2 and +0.23 eV at −3. DD-RSH-CAM wasn't run in that cell, and its energies at those charges are given the same changes. A still larger cell might move a level by up to as much again, either way. Any other charge takes the change of the nearest one that was repeated. But the hybrid's state takes +0.14 eV at +1 and −0.02 eV at 0 instead, which is r²SCAN's change for another of its structures or spins.", "As the Fermi level rises through the gap, the defect's charge seems to go from +2 to +1, then 0, then −2, then −3. (+2/+1) isn't settled, and came out 1.04 eV above the valence-band top and 4.15 eV below the conduction-band bottom. (+1/0) lies 1.29 eV above the valence-band top and 3.90 eV below the conduction-band bottom. (0/−2) lies 1.77 eV above the valence-band top and 3.42 eV below the conduction-band bottom. It takes more than one electron at once (negative U), and there the charge −1 lies 0.20 eV higher. (−2/−3) lies 2.30 eV above the valence-band top and 2.90 eV below the conduction-band bottom.", "That puts (+2/+1) 3.94 eV, (+1/0) 2.95 eV, (0/−1) 2.89 eV, (−1/−2) 2.29 eV and (−2/−3) 1.79 eV below HSE06's conduction-band bottom. Not all of that study's levels are settled.", "At a charge of −3, it has 6 O at 2.28 to 2.35 Å, where Ti had 6 O at 1.82 to 2.22 Å. At a charge of −2, with one unpaired electron and 52% of the atoms' spin on one Ag, it has 6 O at 2.15 to 2.35 Å, where Ti had 6 O at 1.82 to 2.22 Å. At a charge of 0, with one unpaired electron and 48% of the atoms' spin on one Ag, it has 5 O at 2.14 to 2.38 Å, where Ti had 6 O at 1.82 to 2.22 Å (of which 1 O is now 2.75 Å away), and one O atom has moved 1.1 Å away from the defect's site, and two O have formed a bond of 1.45 Å. At a charge of +1, it has 4 O at 1.97 to 2.06 Å, where Ti had 6 O at 1.82 to 2.22 Å (of which 2 O are now 2.43 to 2.78 Å away), and one O atom has moved 1.2 Å away from the defect's site, and two O have formed a bond of 1.45 Å. At a charge of +2, with one unpaired electron and 88% of the atoms' spin on two O, it has 4 O at 1.97 to 2.06 Å, where Ti had 6 O at 1.82 to 2.22 Å (of which 2 O are now 2.43 to 2.87 Å away), and one O atom has moved 1.2 Å away from the defect's site, and two O have formed a bond of 1.44 Å.", "The defect's own relaxation in DD-RSH-CAM gained 0.30 eV at +2, 0.29 eV at +1, 0.30 eV at 0, 0.05 eV at −1, 0.16 eV at −2 and 0.30 eV at −3.", "At a charge of −2 the defect can capture an electron from the conduction-band bottom, which frees 2.90 eV. The atoms then move, by 1.7 amu^½ Å in mass-weighted distance, and give 1.14 eV to phonons, so the emission peaks at 1.76 eV. Of that relaxation, 0.40 eV is the correction for the cell's size, mostly for the ions' polarisation beyond it. The motion and its forces are only those within the cell. By the forces that set off that motion, the phonons' mean energy is 80 meV, and so the Huang–Rhys factor is 14. That makes the band 0.71 eV wide at half its height in the cold, and 0.74 eV at 300 K. The two states' parabolas cross 0.68 eV up, which is the classical barrier to capture without light. Any error in DD-RSH-CAM's gap passes into these energies. Stiff modes rule the phonons' mean energy, so the Huang–Rhys factor is a lower bound. This isn't the light of a transition within Ag's own d or f shells, which wasn't calculated. This hybrid's light, as it's calculated here, wasn't checked against measurement.", "Where Ag has a partly filled d or f shell, its levels are less sure, since its starting structures and spins come mostly from semilocal functionals, and a hybrid too can misplace such a shell. The study stops at a charge of +2, though the defect may have more electrons to lose. So a level may be missing where the Fermi level is low.", "The search can miss holes that are trapped on separate anions, and the hybrid was given a further start for them only where its notes say so, on one choice of atoms. So a state with several holes may lie lower than any here, by some tenths of an eV or more, which would move or add levels on the valence band's side."]}, "run_times": ["HSE06 single point, with a search for lower states, in our DFT code, 2 runs (60 atoms): 133 to 247 s each on 8 vCPUs (AMD EPYC, Intel Xeon).", "HSE06 relaxation, with a search for lower states, in our DFT code, 7 runs (60 atoms): 240 to 2,050 s each on 8 vCPUs (AMD EPYC, Intel Xeon).", "HSE06 band edges of the host in our DFT code (5 atoms): 7 s on 16 vCPUs (AMD EPYC).", "HSE06 relaxation of the host's own cell in our DFT code (5 atoms): 13 s on 8 vCPUs (AMD EPYC).", "HSE06 band edges of the host in our DFT code (5 atoms): 16 s on 8 vCPUs (Intel Xeon).", "DD-RSH-CAM single point, with a search for lower states, in our DFT code, 2 runs (60 atoms): 151 to 341 s each on 8 vCPUs (AMD EPYC, Intel Xeon).", "DD-RSH-CAM relaxation, with a search for lower states, in our DFT code, 7 runs (60 atoms): 403 to 3,384 s each on 8 vCPUs (AMD EPYC, Intel Xeon).", "DD-RSH-CAM band edges of the host in our DFT code (5 atoms): 13 s on 16 vCPUs (AMD EPYC).", "DD-RSH-CAM relaxation of the host's own cell in our DFT code (5 atoms): 23 s on 8 vCPUs (AMD EPYC).", "DD-RSH-CAM band edges of the host in our DFT code (5 atoms): 83 s on 8 vCPUs (Intel Xeon).", "HSE06 relaxation, with a search for lower states, in our DFT code, 3 runs (60 atoms): 19 to 30 s each on one H100.", "DD-RSH-CAM relaxation, with a search for lower states, in our DFT code, 3 runs (60 atoms): 30 to 47 s each on one H100.", "HSE06 single point of a reference in our DFT code, 2 runs (1 to 2 atoms): 16 to 37 s each on 8 vCPUs (AMD EPYC).", "r²SCAN single point, with a search for lower states, in our DFT code, 7 runs (60 atoms): 25 to 143 s each on 8 vCPUs (AMD EPYC, AMD EPYC 9755, Intel Xeon).", "r²SCAN single point of a reference in our DFT code, 2 runs (1 to 2 atoms): 4 to 6 s each on 8 vCPUs (AMD EPYC).", "G₀W₀ of the host in our DFT code (5 atoms): 6 s on 16 vCPUs (AMD EPYC).", "G₀W₀ of a doped supercell in our DFT code, 2 runs (60 atoms): 133 to 159 s each on 16 vCPUs (Intel Xeon)."]}